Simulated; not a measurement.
{"formula": "RbNa2MoF6", "space_group": "Pnnm", "property": "effective masses", "method": {"name": "r²SCAN+U without spin–orbit coupling or phonons, as the bare bands' conductivity masses, averaged over each edge's carriers at 300 K", "program": "The DFT code and BoltzTraP2 26.3.1"}, "notes": ["A carrier's mass is the harmonic mean over directions.", "The distance to the next band is the least at one k-point, among the states within 0.1 eV of the edge.", "A density-of-states mass is that of one band with both spins which would hold as many carriers.", "The moments are held in their order, which a real crystal may have lost at 300 K. Another order, even of nearly the same energy, can halve or double a heavy mass.", "Values are capped at 50 mₑ. A heavier mass is only rough, and the interpolation's noise can make it far too light.", "These masses can depend strongly on the U, and with the same U two codes differed by a quarter in one of our tests. Real carriers in such a crystal may hop as small polarons, which are left out.", "Coordinates of k are in the reciprocal axes of the conventional cell.", "The remaining notes are on the crystal's structure and ground state.", "The gap in r²SCAN+U may be too narrow, but a U on Mo or W can also open a gap in a crystal that is really a metal.", "r²SCAN+U can choose the wrong magnetic order, or give one to a crystal that really has none."], "caution": "Some of these results are doubtful; see the notes after them.", "structure": {"cell": {"a": 5.927, "b": 6.304, "c": 8.422}, "sites": [["Rb", "2a", 0, 0, 0], ["Na", "4f", 0, 0.5, 0.211], ["Mo", "2b", 0, 0, 0.5], ["F", "4g", 0.1873, 0.3654, 0], ["F", "8h", 0.1406, 0.1999, 0.3294]], "relaxed_in": "r²SCAN+U (U = 2.7 eV on Mo)", "starting_structure": "a calculated one from the Alexandria database"}, "values": {"electron_mass_mₑ": 0.61, "electron_masses_by_direction_mₑ": {"along c": 0.6, "along a": 0.61, "along b": 0.63}, "electron_density_of_states_mass_mₑ": 0.39, "effective_density_of_conduction_states_at_300_K_per_cm3": 6.1e+18, "conduction_bottom_at": "Γ", "distance_to_the_next_conduction_band_of_its_spin_eV": 1.11, "distance_to_the_conduction_bottom_of_the_other_spin_eV": 0.09, "hole_mass_mₑ": 20, "hole_masses_by_direction_mₑ": {"along a": 8.4, "along b": 43, "along c": "over 50"}, "hole_density_of_states_mass_mₑ": 12, "effective_density_of_valence_states_at_300_K_per_cm3": 9.9e+20, "valence_top_at": "zone-boundary point k = (0.5, 0, 0.5)", "distance_to_the_next_valence_band_of_its_spin_eV": 0.0, "distance_to_the_valence_top_of_the_other_spin_eV": "over 3"}, "ground_state": {"method": "r²SCAN+U", "program": "dft", "energy_above_hull_meV_per_atom": 52, "magnetic_order": "ferromagnetic", "kind_of_order_is_decided_in_this_method": false}, "notes_on_the_results": {"notes": ["Holes, whose edge lies at the zone-boundary point k = (0.5, 0, 0.5): 8.41 mₑ along a, 43.2 along b and 170 along c, with a harmonic mean of 20.3. Their density-of-states mass, that of one band with both spins which would hold as many carriers as all their valleys do, is 11.6 mₑ. Two bands of one spin meet at the edge, to within 5 meV. The other spin's edge lies about 3.16 eV lower.", "The remaining notes are on the crystal's structure and ground state.", "The crystal's relaxation moved far from the starting structure.", "The crystal's relaxation began in space group P2_1/c with 20 atoms in the primitive cell, and ended within 0.03 Å of the higher symmetry of space group Pnnm.", "The magnetic order is undecided, since the lowest states are too close to rank with confidence."], "on_the_method": {"known_error": "We have no test on magnets or on bands as narrow as its holes', whose masses depend strongly on the functional and the U, and whose real carriers often hop as small polarons."}}, "run_times": {"this_property": ["r²SCAN+U single point with band energies, 5 runs (20 atoms, 120 k-points, spin-polarised): from 24 s to 1.9 min (both of those: bands at 320 k-points) on 16 vCPUs, summing to 5.1 min.", "BoltzTraP2, band interpolation and Boltzmann transport (20 atoms, 8 bands, 308 irreducible k-points): 4 s on 4 vCPUs (AMD EPYC).", "Together these used 81 vCPU-minutes."]}}